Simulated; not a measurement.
{"formula": "ScTi4N6", "space_group": "Cmcm", "property": "band gap", "method": {"name": "HSE06, without phonons or spin–orbit coupling", "program": "dft", "known_error": "In our tests HSE06 closed several narrow gaps, of up to 0.3 eV, and an optical one of 0.75 eV. A zero can also be false where the real crystal has a lower symmetry."}, "notes": ["The calculation keeps the crystal's symmetry, so it could miss a gap that needs orbitals or charges to order, or atoms to pair."], "values": {"band_gap_eV": 0.0}, "structure": {"cell": {"a": 2.95, "b": 9.86, "c": 15.242}, "sites": [["Sc", "4c", 0, 0.147, 0.25], ["Ti", "8f", 0, 0.109, 0.6373], ["Ti", "8f", 0, 0.3705, 0.55], ["N", "4a", 0, 0, 0], ["N", "4c", 0, 0.8091, 0.25], ["N", "8f", 0, 0.2685, 0.0832], ["N", "8f", 0, 0.465, 0.6605]], "relaxed_in": "r²SCAN", "starting_structure": "a calculated one from the Alexandria database"}, "ground_state": {"method": "r²SCAN", "program": "dft", "energy_above_hull_meV_per_atom": 5, "band_gap_eV": 0.0, "magnetic_order": "none"}, "run_times": {"this_property": ["HSE06 single point with band energies (22 atoms, 96 k-points, bands at 3 k-points): 6.8 min on 16 vCPUs (Intel Xeon).", "HSE06 single point (22 atoms, 96 k-points): 1.7 min on 16 vCPUs (AMD EPYC).", "Together these used 2.3 vCPU-hours."]}}